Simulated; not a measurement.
{"formula": "Cu2Zn3", "space_group": "P-3m1", "property": "relaxed structure and formation energy", "method": {"name": "r²SCAN", "program": "dft", "known_error": "On alloys and other crystals with few anions or none in our tests, it missed measured formation enthalpies by 0.05 eV per atom and volumes by 1.5% on average. Its competing phases and elements may have used any of our builds. Put on one zero, their energies agreed within 0.13 meV per atom in nine of ten, but about one magnetic run in fifty ended in another state."}, "notes": ["A learned potential took the relaxation's first steps, and DFT finished it. No distortion of lower symmetry was looked for, except any that an order of spins or orbitals brings, so the crystal may be unstable against one.", "The hull is built from a list of measured and predicted phases of these elements, in the same method. Most of those were relaxed by a learned potential and then loosely by DFT, which in a few left the potential's cell as it was.", "In our tests the cohesive energies of 22 transition metals missed by 0.4 eV per atom on average, and a compound carries its elements' errors in proportion.", "The states at the Fermi level are averaged over about 0.1 eV.", "A label such as Zn1 counts that element's sites, in the structure's order.", "The formation energy is relative to fcc Cu and hcp Zn."], "structure": {"cell": {"a": 4.059, "c": 4.954}, "sites": [["Cu", "2d", "1/3", "2/3", 0.1385], ["Zn", "1a", 0, 0, 0], ["Zn", "2d", "1/3", "2/3", 0.6358]], "relaxed_in": "r²SCAN", "before_relaxation": {"source": "a calculated one from the Alexandria database", "space_group": "P-3m1", "cell": {"a": 4.133, "c": 5.017}, "sites": [["Cu", "2d", "1/3", "2/3", 0.1374], ["Zn", "1a", 0, 0, 0], ["Zn", "2d", "1/3", "2/3", 0.6358]]}}, "values": {"formation_energy_eV_per_atom": -0.039, "energy_above_hull_meV_per_atom": 85, "cohesive_energy_eV_per_atom": 2.48, "band_gap_eV": 0.0, "states_at_fermi_level_per_eV_per_atom": 0.34, "unenhanced_sommerfeld_coefficient_mJ_per_K2_per_mol_of_atoms": 0.8, "density_g_per_cm3": 7.59, "volume_Å3_per_atom": 14.14, "magnetic_order": "none", "dimensions_of_bonding": 3, "is_polar": false, "nearest_neighbours_Å": {"Cu–Zn": 2.44}, "neighbours": {"Cu": "8 Zn at 2.44 to 2.60 Å and 3 Cu at 2.72 Å", "Zn1": "6 Cu at 2.44 Å and 6 Zn at 2.96 Å", "Zn2": "5 Cu (1 at 2.46, 1 at 2.49 and 3 at 2.60 Å) and 6 Zn (3 at 2.70 and 3 at 2.96 Å)"}, "lowest_mixture_of_other_formulas": [{"formula": "Cu5Zn8", "space_group": "I-43m", "share_of_atoms": 0.958, "formation_energy_eV_per_atom": -0.126, "structure_is_from": "the Materials Project"}, {"formula": "Cu3Zn", "space_group": "Pm-3m", "share_of_atoms": 0.042, "formation_energy_eV_per_atom": -0.076, "structure_is_by_analogy": true}], "energy_above_that_mixture_meV_per_atom": 85}, "measured": ["Measured on Zn3Cu2 (phase not stated): formation enthalpy -16 kcal/mol, or -0.139 eV/atom (298 K).", "Measured on Zn3Cu2 (phase not stated): formation enthalpy -16 kcal/mol (298 K)."], "notes_on_the_results": {"notes": ["Another structure of this formula, one from Alexandria in space group Fdd2, lies 25 meV per atom below the crystal. That structure has a formation energy of −0.064 eV per atom and 12.8 Å³ per atom, and is listed with 10 atoms in its primitive cell. On its own mesh of k-points, that structure's gap is zero in r²SCAN.", "No lower state came from starting with parallel spins."]}, "run_times": {"relaxation_and_ground_state": ["The learned potential PET-MAD, first guess at the structure, which DFT may not use (5 atoms): 23 s on 4 vCPUs (Intel Xeon).", "r²SCAN single point, 5 runs (5 atoms): from 5 s (525 k-points, light settings) to 9 s (1,152 k-points) on 4 vCPUs (Intel Xeon), summing to 33 s.", "r²SCAN relaxation (5 atoms, 486 k-points, 4 steps): 12 s on 4 vCPUs (Intel Xeon).", "r²SCAN relaxation (5 atoms, 1,152 k-points, 4 steps): 7 s on 16 vCPUs (Intel Xeon).", "r²SCAN single point with band energies (5 atoms, 800 k-points, bands at 359 k-points): 12 s on 4 vCPUs (Intel Xeon).", "Together these used 7.2 vCPU-minutes."]}}